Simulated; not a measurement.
{"formula": "CsW3Br3Cl4", "space_group": "P-31c", "property": "relaxed structure and formation energy", "method": {"name": "r²SCAN+U+rVV10 (U = 3 eV on W)", "program": "dft", "known_error": "On oxides and halides with a U in our tests, it missed measured formation enthalpies by 0.03 eV per atom and volumes by 2% on average. Its competing phases and elements may have used any of our builds. Put on one zero, their energies agreed within 0.13 meV per atom in nine of ten, but about one magnetic run in fifty ended in another state."}, "notes": ["The values with spin–orbit coupling rest on a further run, with no atom moved. All the others leave it out.", "The hull is built from a list of measured and predicted phases of these elements, in the same method. Most of those were relaxed by a learned potential and then loosely by DFT, which in a few left the potential's cell as it was.", "The energies of the metals with a U, and of O₂, F₂ and Cl₂, each have a shift that is fitted to measured formation enthalpies.", "A label such as Cs1 counts that element's sites, in the structure's order.", "The formation energy is relative to bcc Cs, W's fitted energy, solid Br₂ and Cl₂'s fitted energy.", "The formation energy isn't corrected for spin–orbit coupling.", "In our tests on five chlorides and bromides, the gap in r²SCAN with a U was up to 1.5 eV too narrow.", "With spin–orbit coupling a gap in r²SCAN+U+rVV10 is usually too narrow, so it needn't be nearer the real one than the gap without."], "caution": "Some of these results are doubtful; see the notes after them.", "values": {"formation_energy_eV_per_atom": -0.846, "energy_above_hull_meV_per_atom": 239, "band_gap_eV": 3.67, "gap_is_direct": false, "least_direct_gap_eV": 3.74, "density_g_per_cm3": 5.51, "volume_Å3_per_atom": 29.2, "magnetic_order": "none", "band_gap_with_spin_orbit_eV": 3.37, "least_direct_gap_with_spin_orbit_eV": 3.37, "dimensions_of_bonding": 3, "is_polar": false, "nearest_neighbours_Å": {"W–Cl": 2.5, "W–Br": 2.58, "Cs–Br": 3.56, "Cs–Cl": 3.77}, "neighbours": {"Cs1": "6 Br at 3.56 Å", "Cs2": "8 Cl (6 at 3.77 and 2 at 4.30 Å) and 6 Br at 3.91 Å", "W": "4 Cl (1 at 2.50, 1 at 2.51 and 2 at 2.54 Å), 1 Br at 2.58 Å and 4 W (1 at 2.60, 2 at 2.61 and 1 at 2.62 Å)", "Br": "1 W at 2.58 Å and 2 Cs at 3.56 and 3.91 Å", "Cl1": "3 W at 2.50 Å and 1 Cs at 4.30 Å", "Cl2": "3 W (1 at 2.51 and 2 at 2.54 Å) and 1 Cs at 3.77 Å"}, "lowest_mixture_of_other_formulas": [{"formula": "WBr2Cl", "space_group": "Fddd", "share_of_atoms": 0.485, "formation_energy_eV_per_atom": -0.798, "structure_is_from": "our own calculations"}, {"formula": "Cs3W2Cl9", "space_group": "R3m", "share_of_atoms": 0.377, "formation_energy_eV_per_atom": -1.69, "structure_is_from": "our own calculations"}, {"formula": "W", "share_of_atoms": 0.093}, {"formula": "Cs2WBr6", "space_group": "Fm-3m", "share_of_atoms": 0.045, "formation_energy_eV_per_atom": -1.351, "structure_is_from": "the Materials Project"}], "energy_above_that_mixture_meV_per_atom": 239}, "measured": ["The calculation began from the structure of COD 4031210 (Journal of the Chemical Society. Dalton Transactions, Inorganic Chemistry, page 646, 1973).", "Measured on CsW3Br3Cl4 (P31c): volume 29.44 Å³/atom (diffraction)."], "structure": {"cell": {"a": 10.037, "c": 14.723}, "sites": [["Cs", "2b", 0, 0, 0], ["Cs", "2c", "1/3", "2/3", 0.25], ["W", "12i", 0.1824, 0.517, 0.6778], ["Br", "12i", 0.0426, 0.3522, 0.0836], ["Cl", "4f", "1/3", "2/3", 0.5421], ["Cl", "12i", 0.0454, 0.3734, 0.8212]], "relaxed_in": "r²SCAN+U+rVV10 (U = 3 eV on W)", "before_relaxation": {"source": "a measured one from the Crystallography Open Database", "space_group": "P31c", "cell": {"a": 10.07, "c": 14.75}, "sites": [["Cs", "2a", 0, 0, 0], ["Cs", "2b", "1/3", "2/3", 0.212], ["W", "6c", 0.1776, 0.521, 0.6423], ["W", "6c", 0.1901, 0.6749, 0.7861], ["Br", "6c", 0.0309, 0.705, 0.377], ["Br", "6c", 0.0479, 0.369, 0.047], ["Cl", "2b", "1/3", "2/3", 0.499], ["Cl", "2b", "1/3", "2/3", 0.907], ["Cl", "6c", 0.0401, 0.39, 0.784], ["Cl", "6c", 0.0611, 0.692, 0.642]]}}, "notes_on_the_results": {"notes": ["DFT reaches this structure both by itself and after a learned potential has taken the relaxation's first steps. No distortion of lower symmetry was looked for, except any that an order of spins or orbitals brings, so the crystal may be unstable against one.", "The crystal's relaxation began in space group P31c with 44 atoms in the primitive cell, and ended within 0.03 Å of the higher symmetry of space group P-31c.", "Through its 1 Br and 4 Cl, W shares edges with 4 W. That count leaves out Cs.", "Another structure of this formula, one from the Materials Project in space group P31c, is level with the crystal, and has nearly the same volume.", "The lowest calculated mixture of competing phases rests on the fitted energy of W, with which that metal's compounds are usually off by 0.1 eV for each of its atoms, and seldom by over 0.3. Alloys and other metal-rich compounds of W are left out in r²SCAN+U+rVV10, and one of them might lower the mixture.", "No moments survive from a start with parallel spins.", "Occupations of the d shells' natural orbitals, out of 1 for each spin, with U = 3 eV on W: W, 0.69, 0.58 × 2, 0.34, 0.24 in both spins.", "The band gap is indirect, from a point near k = (0.62, −0.31, 0.39) to Γ. The least direct gap lies at Γ. Here k is in the reciprocal axes of the conventional cell.", "A U works against bonds between atoms of Mo or W, and favours moments in their place. In our tests on real crystals that kept such bonds, the U raised the energies above the hull of four oxides of the type A₂Mo₃O₈ by 90 to 125 meV per atom, but those of two other oxides by under 40. There are such bonds in this crystal, whose energy above the hull may therefore be much too high, unless the competing phases have them too.", "Its band edges weren't searched for again with spin–orbit coupling, so its gap with that may be too wide."]}, "run_times": {"relaxation_and_ground_state": ["The learned potential PET-MAD, first guess at the structure, which DFT may not use (44 atoms): 12 s on 4 vCPUs (Intel Xeon).", "r²SCAN+U+rVV10 single point, 2 runs (44 atoms, 12 k-points, spin-polarised): 21 to 23 s each on 16 vCPUs (AMD EPYC).", "r²SCAN+U+rVV10 single point (44 atoms, 2×2×2 k-mesh): 38 s on 4 vCPUs (AMD EPYC).", "r²SCAN+U+rVV10 relaxation, 4 runs (44 atoms): from 23 s (12 k-points, 2 steps) to 38 s (48 k-points, 2 steps) on 16 vCPUs (AMD EPYC), summing to 2.1 min.", "r²SCAN+U+rVV10 single point with band energies, 3 runs (44 atoms, 48 k-points): from 43 s (bands at 16 k-points) to 66 s (bands at 19 k-points) on 16 vCPUs (AMD EPYC), summing to 2.8 min.", "r²SCAN+U+rVV10+SOC single point with band energies (44 atoms, 2×2×2 k-mesh, bands at 10 k-points): 82 s on 16 vCPUs (AMD EPYC).", "Together these used 1.9 vCPU-hours."]}}